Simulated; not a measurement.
{"formula": "Li2CaGeBr6", "space_group": "C2/c", "property": "spin–orbit splittings at the band edges", "method": {"name": "r²SCAN with spin–orbit coupling", "program": "dft", "known_error": "In our tests on 11 semiconductors with no atom heavier than tellurium, r²SCAN's split-off energies were typically 5% under the measured ones (in Carrier and Wei, arXiv:cond-mat/0403409), while its gaps are usually too narrow, and its spin splittings have had only one test against measurement (Sakano et al., arXiv:1205.3005)."}, "notes": ["The bands, and so the gap, were made self-consistent with spin–orbit coupling, with no atom moved.", "The crystal has an inversion, which with time reversal keeps every level twofold, so no band's spins are split.", "Coordinates of k are in the reciprocal axes of the conventional cell.", "The remaining notes are on the crystal's structure and ground state.", "The gap of a halide in r²SCAN+rVV10 is typically 25 to 35% too narrow, by our tests."], "values": {"r²SCAN_gap_without_the_coupling_eV": 3.92, "r²SCAN_gap_with_the_coupling_eV": 3.89, "valence_top_at": "near k = (0.71, 0, −0.19)", "conduction_bottom_at": "near k = (0.67, 0.25, −0.38)", "valence_spin_splitting_meV": 0, "valence_spin_splitting_coefficient_α_eV_Å": 0, "conduction_spin_splitting_meV": 0, "conduction_spin_splitting_coefficient_α_eV_Å": 0}, "structure": {"cell": {"a": 12.943, "b": 12.384, "c": 7.241, "beta": 100.06}, "sites": [["Li", "8f", 0.1735, 0.0888, 0.3179], ["Ca", "4e", 0, 0.4078, 0.25], ["Ge", "4e", 0, 0.775, 0.25], ["Br", "8f", 0.1233, 0.2468, 0.1097], ["Br", "8f", 0.1248, 0.4196, 0.6203], ["Br", "8f", 0.1254, 0.084, 0.6398]], "relaxed_in": "r²SCAN+rVV10", "starting_structure": "a calculated one from the Alexandria database"}, "ground_state": {"method": "r²SCAN+rVV10", "program": "dft", "energy_above_hull_meV_per_atom": 28, "magnetic_order": "none"}, "notes_on_the_results": {"notes": ["Without the coupling, neither edge is a threefold level that lies clear of the other bands, so no split-off energy is given."]}, "run_times": {"this_property": ["r²SCAN single point (20 atoms, 24 k-points): 20 s on 4 vCPUs (Intel Xeon).", "r²SCAN single point (20 atoms, 75 k-points): 9 s on 16 vCPUs (Intel Xeon).", "r²SCAN single point with band energies, 3 runs (20 atoms, 24 k-points): from 11 s (bands at 34 k-points) to 27 s (bands at 57 k-points) on 16 vCPUs (Intel Xeon), summing to 55 s.", "r²SCAN+SOC single point with band energies (20 atoms, 24 k-points, with a search for the band edges over many further k-points): 62 s on 16 vCPUs (Intel Xeon).", "Together these used 35 vCPU-minutes."]}}